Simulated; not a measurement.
{"material": "Tl(0001) on MoSi₂(101) (molybdenum disilicide structure)", "family": "metal films on silicides and a germanide", "design": {"metal": "Tl(0001)", "substrate": "MoSi2(101)"}, "interface": "Tl(0001) on MoSi₂(101) (molybdenum disilicide structure)", "metal_structure": "hcp", "model": "A clean film on a clean face, at 0 K. It is strained to a common cell with at least six of its atoms to a layer, and never to a smaller one or a multiple of that, even where the two lattices match, so it usually meets the face at many different sites. The work of adhesion is the work to part them, or twice the metal's surface energy if that is less. The contact angle follows from it by the Young–Dupré equation.", "method": "r²SCAN+rVV10 with PAW at 450 eV, in the DFT code. The learned potential PET-MAD searched for the face's reconstruction and the film's placing, and DFT relaxed the lowest that it found, with the ceramic's lower half held and the film's outer layers rigid. There is no dipole correction. Each material's crystal and surface energy, and an insulator's band edges, were calculated once beforehand, and aren't among this design's timed runs.", "check_against_measurements": {"summary": "No measurement of wetting was found for these crystals, so the values are unchecked. On insulating oxides and halides, the same method's changes were 0.73 J/m² off, against 0.84 for predicting none.", "properties": {}}, "work_of_adhesion_J_per_m2": 0.94, "work_to_part_J_per_m2": 1.48, "work_to_part_before_sides_relax_J_per_m2": 1.63, "work_to_part_by_PET_MAD_J_per_m2": 1.18, "contact_angle_degrees": 0, "metal_surface_energy_J_per_m2": 0.47, "ceramic_surface_energy_mean_of_both_faces_J_per_m2": 2.61, "first_layer_above_highest_ceramic_atom_angstrom": 2.29, "first_layer_to_nearest_ceramic_atom": {"Tl–Si": {"least_angstrom": 2.89, "mean_angstrom": 2.95}, "Tl–Mo": {"least_angstrom": 3.18, "mean_angstrom": 3.5}}, "in_the_top_angstrom_of_a_cell_of_the_bare_face": "1 Si and 1 Mo", "area_angstrom2": 94.4, "film_principal_strains": [0.0196, -0.0238], "angle_as_laid_between_film_shortest_in_plane_bond_and_face_shortest_repeat_degrees": 7.9, "k_mesh": [3, 3, 1], "crystals": ["MoSi₂ is indexed in I4/mmm, with a = 3.197 Å, c = 7.811 Å, as DFT relaxed it. It started from the Crystallography Open Database's entry 1010282, which PET-MAD relaxed first."], "structure_relaxed_by_PET_MAD": {"cell_angstrom": [[-6.777, -5.979, 0.0], [5.628, -8.968, 0.0], [0.0, 0.0, 29.482]], "elements": ["Si", "Si", "Si", "Si", "Si", "Si", "Si", "Mo", "Mo", "Mo", "Mo", "Mo", "Mo", "Mo", "Si", "Si", "Si", "Si", "Si", "Si", "Si", "Si", "Si", "Si", "Si", "Si", "Si", "Si", "Mo", "Mo", "Mo", "Mo", "Mo", "Mo", "Mo", "Si", "Si", "Si", "Si", "Si", "Si", "Si", "Si", "Si", "Si", "Si", "Si", "Si", "Si", "Mo", "Mo", "Mo", "Mo", "Mo", "Mo", "Mo", "Si", "Si", "Si", "Si", "Si", "Si", "Si", "Tl", "Tl", "Tl", "Tl", "Tl", "Tl", "Tl", "Tl", "Tl", "Tl", "Tl", "Tl", "Tl", "Tl", "Tl", "Tl", "Tl", "Tl", "Tl", "Tl", "Tl", "Tl", "Tl", "Tl", "Tl", "Tl", "Tl", "Tl", "Tl", "Tl", "Tl", "Tl", "Tl", "Tl", "Tl", "Tl"], "positions_angstrom": [[-3.308, -10.71, 5.5], [-2.176, -7.721, 5.5], [0.088, -1.742, 5.5], [-1.044, -4.731, 5.5], [0.072, -13.7, 5.5], [1.204, -10.71, 5.5], [2.337, -7.721, 5.5], [-1.09, -9.842, 6.389], [0.042, -6.853, 6.389], [-4.47, -6.853, 6.389], [1.174, -3.863, 6.389], [-3.338, -3.863, 6.389], [3.422, -9.842, 6.389], [-2.222, -12.832, 6.389], [-0.011, -11.96, 7.295], [1.122, -8.97, 7.295], [-3.391, -8.97, 7.295], [2.254, -5.981, 7.295], [-2.259, -5.981, 7.295], [-1.127, -2.992, 7.295], [-6.771, -5.981, 7.295], [-2.259, -11.108, 8.276], [-1.127, -8.119, 8.276], [1.138, -2.14, 8.276], [0.005, -5.129, 8.276], [-4.507, -5.129, 8.276], [2.253, -11.108, 8.276], [3.386, -8.119, 8.276], [0.0, -10.255, 9.281], [1.132, -7.266, 9.281], [-3.38, -7.266, 9.281], [2.265, -4.276, 9.281], [-2.248, -4.276, 9.281], [-1.116, -1.287, 9.281], [-1.132, -13.244, 9.281], [-2.27, -9.388, 10.286], [-1.136, -6.403, 10.296], [-5.647, -6.412, 10.299], [-0.003, -3.419, 10.299], [1.113, -12.387, 10.292], [2.243, -9.395, 10.286], [3.374, -6.401, 10.282], [-1.122, -11.543, 11.236], [0.008, -8.551, 11.253], [-4.501, -8.552, 11.272], [1.14, -5.564, 11.266], [-3.365, -5.566, 11.266], [-2.232, -2.58, 11.254], [4.526, -8.557, 11.239], [-3.402, -10.677, 12.189], [-2.264, -7.685, 12.201], [-0.002, -1.707, 12.214], [-1.132, -4.697, 12.21], [-0.025, -13.668, 12.206], [1.107, -10.68, 12.2], [2.241, -7.69, 12.191], [-1.187, -9.824, 13.05], [-0.049, -6.834, 13.084], [-4.555, -6.824, 13.09], [1.091, -3.848, 13.094], [-3.429, -3.835, 13.067], [3.328, -9.811, 13.043], [-2.32, -12.8, 13.032], [-0.206, -5.363, 15.566], [-5.311, -8.407, 15.622], [-3.585, -5.472, 15.541], [1.629, -8.454, 15.172], [-3.559, -11.353, 15.265], [-1.896, -8.349, 15.407], [3.66, -11.493, 15.389], [-1.412, -14.586, 15.136], [0.104, -11.565, 15.136], [-1.858, -5.63, 18.492], [-0.257, -2.633, 18.471], [-5.41, -5.613, 18.409], [0.028, -8.62, 18.263], [1.676, -5.635, 18.378], [-3.469, -8.623, 18.455], [1.86, -11.596, 18.372], [3.513, -8.612, 18.271], [-1.624, -11.603, 18.226], [0.09, -4.589, 21.224], [-5.054, -7.578, 21.224], [-3.42, -4.589, 21.224], [1.966, -7.578, 21.224], [-3.178, -10.568, 21.224], [-1.544, -7.578, 21.224], [3.842, -10.568, 21.224], [-1.302, -13.558, 21.224], [0.332, -10.568, 21.224], [-1.625, -5.586, 23.982], [0.009, -2.596, 23.982], [-5.135, -5.586, 23.982], [0.251, -8.575, 23.982], [1.885, -5.586, 23.982], [-3.259, -8.575, 23.982], [2.127, -11.564, 23.982], [3.761, -8.575, 23.982], [-1.382, -11.564, 23.982]]}, "structure_relaxed_by_DFT": {"cell_angstrom": [[-6.777, -5.979, 0.0], [5.628, -8.968, 0.0], [0.0, 0.0, 29.482]], "elements": ["Si", "Si", "Si", "Si", "Si", "Si", "Si", "Mo", "Mo", "Mo", "Mo", "Mo", "Mo", "Mo", "Si", "Si", "Si", "Si", "Si", "Si", "Si", "Si", "Si", "Si", "Si", "Si", "Si", "Si", "Mo", "Mo", "Mo", "Mo", "Mo", "Mo", "Mo", "Si", "Si", "Si", "Si", "Si", "Si", "Si", "Si", "Si", "Si", "Si", "Si", "Si", "Si", "Mo", "Mo", "Mo", "Mo", "Mo", "Mo", "Mo", "Si", "Si", "Si", "Si", "Si", "Si", "Si", "Tl", "Tl", "Tl", "Tl", "Tl", "Tl", "Tl", "Tl", "Tl", "Tl", "Tl", "Tl", "Tl", "Tl", "Tl", "Tl", "Tl", "Tl", "Tl", "Tl", "Tl", "Tl", "Tl", "Tl", "Tl", "Tl", "Tl", "Tl", "Tl", "Tl", "Tl", "Tl", "Tl", "Tl", "Tl", "Tl"], "positions_angstrom": [[-3.308, -10.71, 5.5], [-2.176, -7.721, 5.5], [0.088, -1.742, 5.5], [-1.044, -4.731, 5.5], [0.072, -13.7, 5.5], [1.204, -10.71, 5.5], [2.337, -7.721, 5.5], [-1.09, -9.842, 6.389], [0.042, -6.853, 6.389], [-4.47, -6.853, 6.389], [1.174, -3.863, 6.389], [-3.338, -3.863, 6.389], [3.422, -9.842, 6.389], [-2.222, -12.832, 6.389], [-0.011, -11.96, 7.295], [1.122, -8.97, 7.295], [-3.391, -8.97, 7.295], [2.254, -5.981, 7.295], [-2.259, -5.981, 7.295], [-1.127, -2.992, 7.295], [-6.771, -5.981, 7.295], [-2.259, -11.108, 8.276], [-1.127, -8.119, 8.276], [1.138, -2.14, 8.276], [0.005, -5.129, 8.276], [-4.507, -5.129, 8.276], [2.253, -11.108, 8.276], [3.386, -8.119, 8.276], [0.0, -10.255, 9.281], [1.132, -7.266, 9.281], [-3.38, -7.266, 9.281], [2.265, -4.276, 9.281], [-2.248, -4.276, 9.281], [-1.116, -1.287, 9.281], [-1.132, -13.244, 9.281], [-2.262, -9.392, 10.277], [-1.129, -6.405, 10.285], [-5.645, -6.409, 10.291], [0.001, -3.418, 10.292], [1.116, -12.386, 10.284], [2.247, -9.396, 10.278], [3.38, -6.404, 10.275], [-1.134, -11.534, 11.231], [-0.003, -8.545, 11.241], [-4.512, -8.547, 11.252], [1.129, -5.557, 11.25], [-3.377, -5.558, 11.248], [-2.244, -2.568, 11.243], [4.512, -8.547, 11.231], [-3.421, -10.661, 12.174], [-2.286, -7.67, 12.179], [-0.025, -1.694, 12.207], [-1.155, -4.681, 12.195], [-0.047, -13.655, 12.195], [1.086, -10.668, 12.188], [2.222, -7.675, 12.18], [-1.209, -9.815, 13.044], [-0.068, -6.829, 13.068], [-4.566, -6.811, 13.066], [1.077, -3.836, 13.074], [-3.45, -3.82, 13.046], [3.306, -9.791, 13.032], [-2.341, -12.79, 13.024], [-0.186, -5.395, 15.575], [-5.266, -8.418, 15.606], [-3.582, -5.46, 15.531], [1.633, -8.446, 15.209], [-3.56, -11.354, 15.302], [-1.889, -8.342, 15.439], [3.75, -11.522, 15.326], [-1.404, -14.558, 15.159], [0.111, -11.512, 15.169], [-1.879, -5.689, 18.413], [-0.274, -2.7, 18.397], [-5.419, -5.666, 18.354], [0.066, -8.659, 18.294], [1.701, -5.686, 18.356], [-3.473, -8.676, 18.39], [1.881, -11.628, 18.296], [3.552, -8.633, 18.213], [-1.577, -11.629, 18.217], [0.065, -4.589, 21.11], [-5.079, -7.578, 21.11], [-3.445, -4.589, 21.11], [1.941, -7.578, 21.11], [-3.203, -10.568, 21.11], [-1.569, -7.578, 21.11], [3.817, -10.568, 21.11], [-1.326, -13.557, 21.11], [0.307, -10.568, 21.11], [-1.65, -5.585, 23.869], [-0.016, -2.596, 23.869], [-5.16, -5.585, 23.869], [0.226, -8.575, 23.869], [1.86, -5.585, 23.869], [-3.284, -8.575, 23.869], [2.102, -11.564, 23.869], [3.736, -8.575, 23.869], [-1.407, -11.564, 23.869]]}, "work_of_adhesion_is_capped": "The calculated work to part is larger than the metal's own work of cohesion, so the work of adhesion is the latter. The work to part is the interface's, and a margin of under about 0.1 J/m² doesn't settle which would break first.", "run_times": ["search of a film's placings with PET-MAD (99 atoms): 79 s on 16 vCPUs (AMD EPYC).", "r²SCAN+rVV10 relaxation of a slab, 5 runs (36 to 99 atoms): 27 to 184 s each on 16 vCPUs (AMD EPYC)."]}